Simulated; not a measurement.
{"formula": "Ti2SnC", "space_group": "P6_3/mmc", "property": "the elastic constants, and the bulk, shear and Young's moduli", "method": {"name": "small strains, starting from the crystal as relaxed in LDA", "program": "our DFT code", "run_in": "LDA", "as_run": ["Our DFT code strained the relaxed crystal, in LDA."], "in_general": "The cell is strained slightly along each independent direction, its atoms are relaxed, and the elastic constants are read from the stresses, in the ground state's own method and magnetic order. The moduli are Hill's means for a dense polycrystal at 0 K. They say how a perfect crystal gives at first, and nothing of when it yields or breaks. Our DFT code, VASP or ABINIT gives the forces and stresses, and our own scripts fit the constants to them. Outside our DFT code they also relax the atoms, and they correct VASP's stress for its cutoff."}, "notes": ["Our DFT code strained the relaxed crystal, in LDA."], "structure": {"cell": {"a": 3.113, "c": 13.509}, "sites": [["Ti", "4f", "1/3", "2/3", 0.5813], ["Sn", "2c", "1/3", "2/3", 0.25], ["C", "2a", 0, 0, 0]], "relaxed_in": "LDA", "starting_structure": "a calculated one from the Materials Project"}, "values": {"bulk_modulus_in_GPa": 158, "shear_modulus_in_GPa": 106, "Young's_modulus_in_GPa": 260}, "notes_on_the_results": {"notes": ["Elastic constants in GPa (atoms relaxed under strains of about 2%, x along a and y in the plane of a and b): C₁₁ = 296, C₁₂ = 94.1, C₁₃ = 87.5, C₃₃ = 293, C₄₄ = 112.", "A polycrystal, by Hill's mean: bulk modulus 158 GPa, shear modulus 106 GPa, Young's modulus 260 GPa, Poisson's ratio 0.23."]}, "run_times": {"this_calculation": ["Our DFT code, LDA relaxation in a fixed cell for the elastic constants, 4 runs (8 atoms, 2,420 k-points): from 6 s (3 steps) to 72 s (5 steps) on 16 vCPUs (AMD EPYC), summing to 2.3 min."]}}